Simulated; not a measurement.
{"formula": "Tm3Os", "space_group": "Pnma", "property": "electric field gradients and quadrupole couplings", "method": {"name": "r²SCAN", "program": "our DFT code", "known_error": "These runs use's own PAW data, which differ from the ground state's."}, "notes": ["The gradients are for atoms at rest. Vzz is the tensor's principal value of largest size. A coupling is the size of eQVzz/h, for the isotope's tabulated quadrupole moment Q (Stone, IAEA, INDC(NDS)-0833, 2021). A site's number counts its element's sites in the structure's order.", "Spin–orbit coupling is left out, which can move the gradients at and beside Os. In our tests it moved some heavy elements' by next to nothing, and Bi's in Bi₂Se₃ by over half.", "We haven't compared a gradient at Os with measurement, so the known error doesn't cover it.", "In our tests on five metals of lanthanides with 4f in the core, each relaxed in both codes, our DFT code's and VASP's gradients at atoms other than the lanthanide and Pt differed by up to a quarter, and small ones and their asymmetries by more.", "Any hyperfine field from the 4f moments of Tm is left out.", "The remaining notes are on the crystal's structure and ground state.", "Tm is calculated as trivalent, with its 4f electrons held in the core, so their moment and levels are left out. Its PAW file is pslibrary's, regenerated with an added f projector that was set by agreement with VASP.", "The ground state's values with spin–orbit coupling are our DFT code's without it, plus the changes that VASP finds in r²SCAN, since our DFT code can't add it with our PAW files that hold 4f electrons in the core."], "caution": "Some of these results are doubtful; see the notes after them.", "values": {"sites": {"Tm1": {"Vzz_1e21_V_per_m2": null}, "Tm2": {"Vzz_1e21_V_per_m2": null}, "Os": {"Vzz_1e21_V_per_m2": 13.4, "asymmetry": 0.21, "Vzz_axis": "along a", "isotope": "189Os", "quadrupole_coupling_size_MHz": 279, "highest_NQR_line_MHz": 141}}}, "structure": {"cell": {"a": 7.285, "b": 8.846, "c": 6.202}, "sites": [["Tm", "4c", 0.0406, 0.25, 0.1265], ["Tm", "8d", 0.1739, 0.0626, 0.6679], ["Os", "4c", 0.3831, 0.25, 0.9642]], "relaxed_in": "r²SCAN", "starting_structure": "a calculated one from the Materials Project"}, "ground_state": {"method": "r²SCAN", "program": "our DFT code", "energy_above_hull_meV_per_atom": null, "magnetic_order_without_4f_moments": null}, "notes_on_the_results": {"notes": ["In 10²¹ V/m², Vzz comes out as −14.4 (asymmetry 0.58) at Tm1 and −14.2 (asymmetry 1.00) at Tm2. That isn't given as a value, since the 4f electrons are frozen as a round shell, which leaves out their own gradient.", "By Löwdin's projections in our DFT code, Os's d orbitals hold 7.32 electrons, and dxy + dx²−y² − (dxz + dyz)/2 − dz² is −0.03, with z along the axis of Vzz. These counts move charge from anions to cations, so they compare only between sites with like neighbours, and to about 0.03 electron. A positive imbalance makes Vzz more positive, but uneven p orbitals, which aren't counted, often outweigh it.", "Where the asymmetry is near 1, Vzz's sign and axis say little.", "The remaining notes are on the crystal's structure and ground state.", "We don't give the energy above the hull, which is in doubt."]}, "run_times": {"this_property": ["Our DFT code, r²SCAN single point with electric field gradients (16 atoms, 480 k-points): 3.1 min on 4 vCPUs (Intel Xeon).", "Our DFT code, r²SCAN single point with electric field gradients on a coarser k-mesh as a check (16 atoms, 240 k-points): 75 s on 4 vCPUs (Intel Xeon).", "Our DFT code, r²SCAN single point (16 atoms, 240 k-points): 21 s on 16 vCPUs (AMD EPYC).", "Together these used 23 vCPU-minutes."]}}